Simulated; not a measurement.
{"material": "amorphous Hf₀.₆Zr₀.₄O₂ on Ge", "family": "amorphous insulators on silicon, germanium and other cubic channels", "design": {"channel": "Ge", "host": "Hf", "guest": "Zr", "share": 0.4, "nitrogen": 0}, "what": "one cell of amorphous Hf₀.₆Zr₀.₄O₂", "formula": "Hf20Zr13O66", "method": "Quenched from the melt with the learned potential PET-MAD, which also gave the vibrations, and relaxed with its cell in r²SCAN (our DFT code). The gap with vibrations is from one snapshot, so its difference from the gap at rest is noisy. A gap is at Γ. It passes over one filled level for every 20 anions, and up to as many empty ones that are spread over fewer than ten atoms. The optical permittivity is from r²SCAN in VASP.", "check_against_measurements": {"summary": "This method failed its check, against internal photoemission from one group on 12 channels and photoemission from seven groups on silicon. Between channels, a change in the insulator's conduction edge over the channel's valence edge was 0.68 eV off (root mean square), where 0.5 was allowed and predicting no change gives 0.70. A change of insulator was 0.69 eV off for electrons, against 0.64, and 0.87 for holes, against 0.92. Without silica, both were about twice as far off as predicting no change. Against internal photoemission, the conduction edges of insulators other than silica lay 0.5 eV too low on silicon, on average, and 0.5 eV too high on germanium. Barriers for holes were 0.7 eV too high on average, and Al₂O₃'s and HfO₂'s on silicon 0.9 to 2.3 eV too high. Nine of the alloy channels weren't compared, SiGe among them. The channel's gap, which the barrier for electrons subtracts, is unchecked, as are the density, the permittivity and the bonds.", "properties": {}}, "caveats": ["By our own rule, a cell is partly crystallised if its cations' strongest Bragg peak is over half a perfect crystal's. Glassy ones have 0.15 to 0.4 of it, and some lie between.", "The hybrid's gaps of these glasses can miss those of real films by about 2 eV either way. Silica's is 9.9 eV against a measured 8.9 (Afanas'ev and Stesmans, 2000)."], "quench_ps": 13.8, "partly_crystallised": false, "density_g_cm3": 7.542, "optical_permittivity_zz": 4.29, "gap_ev": {"r2scan": 4.211, "hse06": 5.3, "dielectric_dependent_pbe0": 5.907, "dielectric_dependent_pbe0_with_vibrations": 5.686}, "cations": {"Hf": {"anions_around": 6.4, "median_bond_angstrom": 2.116}, "Zr": {"anions_around": 6.462, "median_bond_angstrom": 2.122}}, "largest_force_left_ev_angstrom": 0.04, "structure_from_learned_potential": {"lattice_angstrom": [[10.858, 0.0, 0.0], [0.0, 10.858, 0.0], [0.0, 0.0, 10.858]], "sites_fractional": [["O", 0.7539, 0.1477, 0.2942], ["O", 0.3136, 0.6807, 0.2036], ["O", 0.6067, 0.5074, 0.3438], ["Hf", 0.607, 0.2811, 0.3478], ["Hf", 0.4504, 0.8236, 0.1876], ["O", 0.5128, 0.3347, 0.9202], ["Zr", 0.6744, 0.4943, 0.5369], ["Hf", 0.8169, 0.182, 0.8571], ["O", 0.2259, 0.994, 0.5813], ["O", 0.6048, 0.9547, 0.1692], ["Zr", 0.3591, 0.2723, 0.0213], ["O", 0.8062, 0.6513, 0.1418], ["O", 0.9517, 0.0482, 0.4839], ["Hf", 0.6468, 0.9879, 0.3536], ["O", 0.2252, 0.7494, 0.9778], ["O", 0.2222, 0.1369, 0.3758], ["O", 0.6738, 0.4531, 0.725], ["Zr", 0.162, 0.8174, 0.6222], ["O", 0.1925, 0.369, 0.5534], ["O", 0.2292, 0.2355, 0.1551], ["Hf", 0.6004, 0.0173, 0.6626], ["Hf", 0.0794, 0.7898, 0.0848], ["O", 0.0044, 0.0801, 0.2326], ["O", 0.4582, 0.9684, 0.8128], ["O", 0.704, 0.0867, 0.5276], ["O", 0.035, 0.4526, 0.7284], ["O", 0.3541, 0.4004, 0.7181], ["O", 0.334, 0.3882, 0.3436], ["Hf", 0.5834, 0.0145, 0.9863], ["O", 0.8554, 0.5656, 0.3676], ["Zr", 0.159, 0.3123, 0.3336], ["O", 0.4298, 0.1156, 0.6078], ["Hf", 0.8526, 0.4879, 0.7828], ["O", 0.0199, 0.7051, 0.247], ["Hf", 0.1798, 0.3325, 0.7537], ["Hf", 0.8613, 0.201, 0.5227], ["Zr", 0.5026, 0.4824, 0.8034], ["O", 0.1607, 0.6296, 0.5451], ["O", 0.8909, 0.0209, 0.7952], ["Hf", 0.4397, 0.5217, 0.2505], ["O", 0.2007, 0.4053, 0.9213], ["O", 0.1078, 0.5124, 0.3438], ["Zr", 0.366, 0.445, 0.5306], ["Zr", 0.4735, 0.7377, 0.5212], ["Hf", 0.3557, 0.0212, 0.4479], ["Zr", 0.0574, 0.0217, 0.8865], ["O", 0.6514, 0.1055, 0.823], ["O", 0.3791, 0.6034, 0.4167], ["O", 0.6973, 0.8671, 0.6934], ["O", 0.357, 0.9691, 0.2532], ["O", 0.9584, 0.1552, 0.9872], ["O", 0.0172, 0.3398, 0.2047], ["O", 0.7493, 0.3369, 0.4556], ["O", 0.3537, 0.7671, 0.6751], ["O", 0.5378, 0.3447, 0.183], ["O", 0.1641, 0.9817, 0.0336], ["Zr", 0.6865, 0.6988, 0.0133], ["Hf", 0.9507, 0.5241, 0.2129], ["O", 0.9675, 0.8601, 0.9618], ["O", 0.1336, 0.8831, 0.2485], ["Zr", 0.6627, 0.3684, 0.0398], ["O", 0.7975, 0.3845, 0.1696], ["O", 0.4417, 0.1111, 0.0441], ["O", 0.3549, 0.4591, 0.0978], ["O", 0.7189, 0.1768, 0.0362], ["O", 0.3061, 0.2085, 0.8571], ["O", 0.1175, 0.1539, 0.7553], ["O", 0.0652, 0.59, 0.0592], ["O", 0.9962, 0.3172, 0.4533], ["O", 0.5228, 0.3526, 0.5045], ["O", 0.566, 0.6588, 0.1655], ["O", 0.7164, 0.8696, 0.946], ["O", 0.8568, 0.2621, 0.695], ["O", 0.5541, 0.8029, 0.3391], ["O", 0.7957, 0.862, 0.3363], ["O", 0.4864, 0.83, 0.0034], ["O", 0.0637, 0.8175, 0.4622], ["Hf", 0.8853, 0.2086, 0.1596], ["Hf", 0.2015, 0.0557, 0.1963], ["O", 0.2113, 0.9166, 0.8034], ["O", 0.6615, 0.6792, 0.4994], ["O", 0.4956, 0.5669, 0.6212], ["O", 0.8558, 0.5319, 0.6014], ["Hf", 0.9694, 0.93, 0.3544], ["O", 0.5119, 0.1232, 0.3635], ["Hf", 0.2404, 0.5605, 0.0024], ["Hf", 0.8444, 0.8355, 0.7981], ["Zr", 0.0255, 0.4924, 0.5292], ["Hf", 0.7107, 0.6758, 0.3147], ["O", 0.5211, 0.9255, 0.5145], ["O", 0.311, 0.8251, 0.4408], ["O", 0.8168, 0.6535, 0.8606], ["O", 0.386, 0.6122, 0.879], ["Hf", 0.181, 0.702, 0.359], ["O", 0.6216, 0.5365, 0.9544], ["O", 0.005, 0.801, 0.7124], ["Zr", 0.3613, 0.803, 0.8587], ["Zr", 0.3086, 0.0695, 0.7367], ["O", 0.8175, 0.3653, 0.9171]]}, "structure_after_r2scan": {"lattice_angstrom": [[10.722, -0.066, 0.183], [-0.066, 10.715, 0.05], [0.183, 0.05, 11.141]], "sites_fractional": [["O", 0.7474, 0.1495, 0.2824], ["O", 0.3131, 0.6784, 0.2091], ["O", 0.6036, 0.5016, 0.342], ["Hf", 0.6104, 0.2862, 0.3459], ["Hf", 0.4524, 0.8224, 0.1837], ["O", 0.5113, 0.333, 0.9217], ["Zr", 0.685, 0.4967, 0.5278], ["Hf", 0.8169, 0.1829, 0.8539], ["O", 0.2216, 0.9982, 0.5848], ["O", 0.6052, 0.954, 0.1635], ["Zr", 0.3541, 0.2724, 0.0194], ["O", 0.8091, 0.6586, 0.1382], ["O", 0.9488, 0.0469, 0.4796], ["Hf", 0.6429, 0.9895, 0.3466], ["O", 0.2273, 0.7529, 0.9866], ["O", 0.219, 0.1295, 0.3714], ["O", 0.6741, 0.4606, 0.7168], ["Zr", 0.1619, 0.8169, 0.6199], ["O", 0.1974, 0.3678, 0.5727], ["O", 0.2271, 0.2373, 0.159], ["Hf", 0.6005, 0.019, 0.6581], ["Hf", 0.075, 0.7918, 0.0887], ["O", 0.0041, 0.078, 0.2294], ["O", 0.4556, 0.9705, 0.8084], ["O", 0.7026, 0.0903, 0.5211], ["O", 0.0362, 0.4544, 0.7376], ["O", 0.3632, 0.3886, 0.722], ["O", 0.3366, 0.3818, 0.3521], ["Hf", 0.5811, 0.0179, 0.9846], ["O", 0.8382, 0.5635, 0.3618], ["Zr", 0.1591, 0.3076, 0.3301], ["O", 0.4303, 0.1169, 0.6058], ["Hf", 0.8503, 0.4934, 0.7769], ["O", 0.0155, 0.7069, 0.2533], ["Hf", 0.181, 0.3344, 0.7639], ["Hf", 0.8629, 0.2014, 0.5246], ["Zr", 0.5038, 0.4824, 0.8018], ["O", 0.165, 0.6294, 0.5453], ["O", 0.8998, 0.0228, 0.799], ["Hf", 0.4377, 0.5178, 0.2532], ["O", 0.2077, 0.4073, 0.9274], ["O", 0.1066, 0.5124, 0.3498], ["Zr", 0.3735, 0.44, 0.5355], ["Zr", 0.4698, 0.7365, 0.5198], ["Hf", 0.354, 0.0219, 0.4501], ["Zr", 0.0603, 0.0252, 0.8963], ["O", 0.6518, 0.1055, 0.8172], ["O", 0.3815, 0.6006, 0.4177], ["O", 0.7006, 0.8698, 0.6908], ["O", 0.3636, 0.9647, 0.2607], ["O", 0.9573, 0.1621, 0.9864], ["O", 0.0142, 0.3391, 0.2134], ["O", 0.7588, 0.3358, 0.4458], ["O", 0.3518, 0.7703, 0.6764], ["O", 0.5396, 0.3458, 0.1827], ["O", 0.1608, 0.9805, 0.0403], ["Zr", 0.6893, 0.7008, 0.0118], ["Hf", 0.9465, 0.5238, 0.218], ["O", 0.97, 0.8587, 0.9606], ["O", 0.1384, 0.882, 0.2497], ["Zr", 0.6615, 0.3687, 0.0374], ["O", 0.8016, 0.3875, 0.1563], ["O", 0.426, 0.1019, 0.0488], ["O", 0.3525, 0.4576, 0.1043], ["O", 0.7115, 0.1748, 0.0286], ["O", 0.2955, 0.1977, 0.868], ["O", 0.1156, 0.1579, 0.7545], ["O", 0.0665, 0.5899, 0.0695], ["O", 0.0082, 0.3112, 0.4579], ["O", 0.532, 0.3501, 0.5081], ["O", 0.5667, 0.6583, 0.1651], ["O", 0.7149, 0.8747, 0.9421], ["O", 0.8537, 0.2617, 0.6916], ["O", 0.5491, 0.804, 0.3354], ["O", 0.7934, 0.8651, 0.3317], ["O", 0.4831, 0.8305, 0.0014], ["O", 0.0617, 0.8168, 0.4637], ["Hf", 0.8887, 0.2072, 0.1571], ["Hf", 0.2164, 0.052, 0.1942], ["O", 0.2065, 0.9171, 0.8055], ["O", 0.6593, 0.6808, 0.4908], ["O", 0.4925, 0.5679, 0.6214], ["O", 0.8658, 0.5286, 0.5958], ["Hf", 0.9709, 0.928, 0.3542], ["O", 0.5093, 0.1265, 0.3645], ["Hf", 0.2439, 0.5627, 0.0106], ["Hf", 0.8445, 0.84, 0.7945], ["Zr", 0.0419, 0.4837, 0.5398], ["Hf", 0.7069, 0.6813, 0.3074], ["O", 0.5225, 0.9252, 0.513], ["O", 0.3068, 0.8259, 0.4482], ["O", 0.8155, 0.6572, 0.8591], ["O", 0.3845, 0.6125, 0.877], ["Hf", 0.1787, 0.7023, 0.3605], ["O", 0.6197, 0.5383, 0.9531], ["O", 0.0023, 0.7909, 0.7094], ["Zr", 0.3588, 0.8059, 0.8571], ["Zr", 0.3054, 0.072, 0.734], ["O", 0.8127, 0.3679, 0.907]]}, "run_times": ["r²SCAN and HSE06 on the channel's crystal in our DFT code (8 atoms): 44 s on 16 vCPUs (Intel Xeon).", "melt, quench and vibrations of the glass with PET-MAD, 6 runs (99 atoms): 1,323 to 3,395 s each on 4 vCPUs (AMD EPYC, Intel Xeon).", "r²SCAN relaxation of the glass in our DFT code, 6 runs (99 atoms): 97 to 280 s each on 16 vCPUs (AMD EPYC, Intel Xeon).", "levels of the glass in our DFT code, once with HSE06 and twice with dielectric-dependent PBE0, 6 runs (99 atoms): 339 to 911 s each on 16 vCPUs (AMD EPYC, Intel Xeon).", "melt and quench of the insulator on the channel with PET-MAD, 10 runs (224 atoms): 1,032 to 2,137 s each on 16 vCPUs (AMD EPYC).", "r²SCAN relaxation of the stack in our DFT code, 10 runs (224 atoms): 216 to 838 s each on 16 vCPUs (AMD EPYC, Intel Xeon)."]}